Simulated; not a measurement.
{"formula": "SnSiP3", "space_group": "Pnma", "property": "Seebeck coefficient against doping and temperature", "of": {"carriers": "electrons"}, "method": {"name": "Boltzmann equation at a constant relaxation time, on r²SCAN's bands with spin–orbit coupling", "program": "The DFT code and BoltzTraP2 26.3.1", "known_error": "In our tests on six undoped semimetals at 300 K, it had the wrong sign in four, and missed the measured coefficients by 9 to 177 μV/K. In later tests with the DFT code on ScAs and WSi₂, whose bands overlap by over 1 eV, it had the right signs, and missed their small coefficients by up to 7 μV/K. Our only test on a doped crystal whose bands overlap by over 0.1 eV in r²SCAN was Cu₃SbSe₄, which is really a semiconductor, and there it missed measured coefficients by up to 340 μV/K. Our checks add no k-points between the lines that a note describes, so a value can occasionally be off by several times what they show, above all where many bands cross near an edge, as in a supercell."}, "notes": ["Each mass is that of one parabolic band with as many electrons and the same conductivity or Seebeck coefficient. Those are of the electrons alone, and count the undoped crystal's own among them.", "The values without an axis are for grains of all orientations side by side.", "While one sign of carrier conducts, the coefficient depends on how the relaxation time changes with energy, and not on its length. The second set of values has scattering in proportion to the density of states, which in doped crystals missed measurements by more, nearly always falling short, and sometimes had the wrong sign. Among undoped semimetals it had the measured sign in CoSi, NbP, NbAs, TaAs and ScAs, but on r²SCAN's bands not in Fe₂VAl.", "The highest power factor is sought among the dopings of 10¹⁷ to 10²¹ per cm³ that give the coefficient the carriers' own sign, and leave the Fermi level within 0.5 eV of the overlap.", "Doping only moves the Fermi level in the static crystal's bands, which is crude at 10²¹ per cm³. Phonon drag and polarons are left out, and whether the crystal can be so doped or so heated isn't calculated."], "caution": "Some of these results are doubtful; see the notes after them.", "values": {"net_doping_per_cm3": [1e+18, 1e+19, 1e+20, 1e+21], "seebeck_coefficient_microvolt_per_K": {"300 K": [-1, -1, -1, -1], "600 K": [-2, -2, -2, -1], "900 K": [-3, -3, -3, -1]}, "seebeck_coefficient_with_scattering_by_density_of_states_microvolt_per_K": {"300 K": [-16, -16, -18, -8], "600 K": [-15, -15, -16, -13], "900 K": [-14, -14, -14, -16]}, "seebeck_coefficient_by_axis_microvolt_per_K": {"a": {"300 K": [8, 8, 8, 5], "600 K": [13, 13, 13, 12], "900 K": [16, 16, 16, 17]}, "b": {"300 K": [-7, -7, -7, -5], "600 K": [-13, -13, -13, -10], "900 K": [-18, -18, -18, -14]}, "c": {"300 K": [-6, -6, -6, -4], "600 K": [-13, -13, -12, -8], "900 K": [-17, -17, -17, -11]}}, "conductivity_over_relaxation_time_1e18_per_ohm_m_s": {"300 K": [190, 190, 190, 190], "600 K": [190, 190, 190, 190], "900 K": [190, 190, 190, 190]}, "conductivity_over_relaxation_time_by_axis_1e18_per_ohm_m_s": {"a": {"300 K": [240, 240, 240, 220], "600 K": [240, 240, 240, 220], "900 K": [240, 240, 240, 220]}, "b": {"300 K": [190, 190, 190, 210], "600 K": [190, 190, 190, 210], "900 K": [190, 190, 190, 200]}, "c": {"300 K": [140, 140, 140, 150], "600 K": [140, 140, 140, 150], "900 K": [140, 140, 140, 150]}}, "undoped_seebeck_coefficient_microvolt_per_K": {"300 K": -1, "600 K": -2, "900 K": -3}, "undoped_seebeck_coefficient_with_scattering_by_density_of_states_microvolt_per_K": {"300 K": -16, "600 K": -15, "900 K": -14}, "undoped_seebeck_coefficient_by_axis_microvolt_per_K": {"a": {"300 K": 8, "600 K": 13, "900 K": 16}, "b": {"300 K": -7, "600 K": -13, "900 K": -18}, "c": {"300 K": -6, "600 K": -13, "900 K": -17}}, "undoped_conductivity_over_relaxation_time_1e18_per_ohm_m_s": {"300 K": 190, "600 K": 190, "900 K": 190}, "undoped_conductivity_over_relaxation_time_by_axis_1e18_per_ohm_m_s": {"a": {"300 K": 240, "600 K": 240, "900 K": 240}, "b": {"300 K": 190, "600 K": 190, "900 K": 190}, "c": {"300 K": 140, "600 K": 140, "900 K": 140}}, "undoped_carriers_of_each_sign_per_cm3": {"300 K": 1.9e+21, "600 K": 1.9e+21, "900 K": 1.9e+21}, "fermi_level_above_the_conduction_band_bottom_eV": {"300 K": [0.81, 0.81, 0.82, 0.9], "600 K": [0.81, 0.81, 0.82, 0.9], "900 K": [0.82, 0.82, 0.82, 0.91]}, "conductivity_mass_in_electron_masses": {"300 K": [0.49, 0.49, 0.49, 0.53], "600 K": [0.5, 0.5, 0.5, 0.54], "900 K": [0.51, 0.51, 0.51, 0.55]}, "seebeck_mass_in_electron_masses": {"300 K": [0.56, 0.56, 0.56, 0.54], "600 K": [0.58, 0.58, 0.58, 0.56], "900 K": [0.58, 0.58, 0.58, 0.55]}, "highest_power_factor_over_relaxation_time_1e10_W_per_m_K2_s": {"300 K": null, "600 K": null, "900 K": null}, "doping_at_that_power_factor_per_cm3": {"300 K": null, "600 K": null, "900 K": null}, "seebeck_coefficient_at_that_power_factor_microvolt_per_K": {"300 K": null, "600 K": null, "900 K": null}, "overlap_of_these_bands_eV": 1.45}, "structure": {"cell": {"a": 6.314, "b": 10.292, "c": 6.547}, "sites": [["Sn", "4a", 0, 0, 0], ["Si", "4c", 0.0198, 0.25, 0.416], ["P", "4c", 0.3832, 0.25, 0.4029], ["P", "8d", 0.0881, 0.5707, 0.4115]], "relaxed_in": "r²SCAN", "starting_structure": "a calculated one from the Alexandria database"}, "ground_state": {"method": "r²SCAN", "program": "dft", "energy_above_hull_meV_per_atom": 32, "magnetic_order": "none"}, "notes_on_the_results": {"notes": ["The undoped crystal's own electrons and holes change the coefficient by 10 μV/K or more up to 10²¹ per cm³ at 300 K, up to 10²¹ at 600 K and up to 10²¹ at 900 K, and the second set's often at heavier doping and lower temperature too. Those values hang on the overlap, and on giving electrons and holes the same relaxation time. r²SCAN can close a real gap. HSE06 gives these bands no gap.", "The bands have an overlap of 1.45 eV, against an overlap of 1.31 eV without spin–orbit coupling. A narrow gap or an overlap can change much with the method, and these results with it.", "Within 0.3 eV of their bottom, the conduction bands have minima at the zone-boundary point k = (0.5, 0.5, 0.5) (one valley, shared by 2 bands). Here k is in the reciprocal axes of the conventional cell. Valleys with a barrier of under 15 meV between them count as one. Where two bands cross, the interpolation can make the crossing look like a valley.", "The sums count the calculated bands' states within 1.2 eV of the band edges, with BoltzTraP2's limit on the Fermi function's argument (fd._FD_XMAX) set to 60. For the second set, our script finds the mean squared velocity at each energy in bins of 0.005 meV, on up to eight randomly shifted k-meshes.", "BoltzTraP2 interpolated the bands from 2,602 k-points that symmetry leaves distinct, and misses further points in and around the overlap by about 4 meV. The crystal's lattice planes lie up to 10.3 Å apart, so each k-point near a band edge was put on a line of 12 across the zone, at right angles to those planes. As a check, the sums were repeated with lines of half as many, and with a Fourier series that is smoother from one line to the next, and on a coarser mesh of the interpolated bands, each time with other random shifts. That changes the given tables of Seebeck coefficients and conductivities by 4% or less, with a coefficient's size taken as at least 86 μV/K and at most 500. Any that it changes by over 5%, or doesn't give, is null, as is an axis's coefficient wherever its conductivity is. So is any mass or power factor that rests on one, or itself changes by over 10%, or whose best doping isn't settled.", "If the real crystal has a gap, even HSE06 may leave it too narrow or closed, since the structure was relaxed without one, which can move the bonds that set it.", "The undoped values hang on the overlap, and the coefficient above all on the assumption that electrons and holes have the same relaxation time."]}, "run_times": {"this_property": ["r²SCAN+SOC single point with band energies, 4 runs (20 atoms, 120 k-points): from 30 s (bands at 24 k-points) to 1.9 min (bands at 247 k-points) on 16 vCPUs (AMD EPYC), summing to 5.6 min.", "r²SCAN+SOC single point with band energies, 8 runs (20 atoms, 120 k-points): from 2.5 min to 12 min (both of those: bands at 247 k-points) on 16 vCPUs (Intel Xeon), summing to 45 min.", "BoltzTraP2, band interpolation and Boltzmann transport, 4 runs (20 atoms, 17 bands): from 38 s to 93 s (both of those: 2,602 irreducible k-points) on 4 vCPUs, summing to 4.2 min.", "BoltzTraP2, band interpolation and search for valleys (20 atoms, 17 bands, 635 irreducible k-points): 7 s on 4 vCPUs (AMD EPYC).", "Together these used 14 vCPU-hours."]}}